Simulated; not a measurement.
{"formula": "Rb2SnIBr5", "space_group": "I4mm", "property": "effective masses", "method": {"name": "r²SCAN+rVV10 without spin–orbit coupling or phonons, as the bare bands' conductivity masses, averaged over each edge's carriers at 300 K", "program": "The DFT code and BoltzTraP2 26.3.1", "known_error": "In our tests against HSE06 with spin–orbit coupling, r²SCAN's mean masses were 8% off for the electrons of 12 semiconductors and 13% off for the holes of nine, which were mostly too light."}, "notes": ["A carrier's mass is the harmonic mean over directions.", "The distance to the next band is the least at one k-point, among the states within 0.1 eV of the edge.", "Spin–orbit coupling on its heavy atoms can change the masses markedly.", "Spin–orbit coupling splits a degenerate valence top, and can make the holes' density-of-states mass lighter.", "The remaining notes are on the crystal's structure and ground state.", "The gap of a halide in r²SCAN+rVV10 is typically 25 to 35% too narrow, by our tests.", "With spin–orbit coupling a gap in r²SCAN+rVV10 is usually too narrow, so it needn't be nearer the real one than the gap without."], "structure": {"cell": {"a": 7.591, "c": 10.867}, "sites": [["Rb", "4b", 0, 0.5, 0], ["Sn", "2a", 0, 0, 0.2489], ["I", "2a", 0, 0, 0.5088], ["Br", "2a", 0, 0, 0.0078], ["Br", "8c", 0.2442, 0.2442, 0.2501]], "relaxed_in": "r²SCAN+rVV10", "starting_structure": "a calculated one from the Alexandria database"}, "values": {"electron_mass_mₑ": 0.32, "electron_masses_by_direction_mₑ": {"in the ab plane": 0.35, "along c": 0.28}, "electron_density_of_states_mass_mₑ": 0.31, "effective_density_of_conduction_states_at_300_K_per_cm3": 4.4e+18, "conduction_bottom_at": "Γ", "distance_to_the_next_conduction_band_eV": 3.64, "hole_mass_mₑ": 1.3, "hole_masses_by_direction_mₑ": {"in the ab plane": 2.0, "along c": 0.74}, "hole_density_of_states_mass_mₑ": 3.2, "effective_density_of_valence_states_at_300_K_per_cm3": 1.4e+20, "valence_top_at": "Γ", "distance_to_the_next_valence_band_eV": 0.0}, "ground_state": {"method": "r²SCAN+rVV10", "program": "dft", "energy_above_hull_meV_per_atom": 10, "magnetic_order": "none"}, "notes_on_the_results": {"notes": ["Two bands meet at the valence top, to within 5 meV."]}, "run_times": {"this_property": ["r²SCAN+rVV10 single point with band energies, 2 runs (9 atoms, 3×3×3 k-mesh): 9 s (bands at 21 k-points) and 23 s (bands at 27 k-points) on 4 vCPUs.", "r²SCAN+rVV10 single point with band energies, 4 runs (9 atoms, 3×3×3 k-mesh): from 17 s (bands at 142 k-points) to 29 s (bands at 250 k-points) on 16 vCPUs (Intel Xeon), summing to 99 s.", "BoltzTraP2, band interpolation and Boltzmann transport (9 atoms, 5 bands, 412 irreducible k-points): 14 s on 4 vCPUs (AMD EPYC).", "Together these used 29 vCPU-minutes."]}}